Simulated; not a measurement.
{"series": "Core levels of the products of the adsorption of InMe3 on bare Al₂O₃", "what_changes": "its form and face", "about": "These values are gathered from the members' own records, and the series may have further members that aren't given here. A pair of members is compared in the methods that have both. The methods disagree on it if two put it in opposite orders, each by more than any stated margin, and it's otherwise too close to tell if one is within that margin. Signs are counted likewise. A percentage is null where the mean size is within the margin. Agreement between methods doesn't show that they're right.", "quantities": [{"quantity": "In 3d5/2 binding energy from the clean face's vacuum level, in eV", "methods_and_checks": ["Plane-wave PAW DFT in VASP 6.6.1, as the difference of total energies with and without a core hole, corrected on a surface for the hole's periodic images. Each functional takes the same structure, which r²SCAN+rVV10 in our DFT code relaxed, mostly from a learned potential's proposal. Each element's binding energies are tied to one measured line, so the functionals' agreement on their size shows little, and it's their changes between members that test them. The runs have a frozen core, and on our test molecules r²SCAN's 2p shifts of Al, Si, P and S were on average 6 to 7% larger than all-electron PySCF's, by up to 0.6 eV, and some metals' were off by as large a share or more. A small shift whose initial- and final-state parts nearly cancel can be off by a larger one. A member with unlike atoms of an element gives the sort that its note names. Unless the quantity names an element, that atom can be of another element from one member to the next, as the one that binds comes first. Outside metals each face has its own zero, its vacuum level, so a change of binding energy between faces includes that of their potentials, and spectra wouldn't show it as it stands. Members can differ in their site and coverage, and their own records have the known errors."], "members": [{"member": "bare α-Al₂O₃(0001)", "note": "3d5/2 of In in CH3In, bonded to C, and to 3 O of the surface; its sort is unchecked against measurements", "r²SCAN": 450.29, "HSE06": 450.31, "PBEsol": 450.18}, {"member": "bare amorphous Al₂O₃", "note": "3d5/2 of In in C2H6In, bonded to 2 C, and to 2 O of the surface; its sort is unchecked against measurements", "r²SCAN": 450.45, "HSE06": 450.46, "PBEsol": 450.37}], "agreement": {"margin": 0.1, "all methods": {"on_each_member's_sign": {"agree": 2, "disagree": 0}, "on_each_pair's_order": {"agree": 1, "disagree": 0}}, "HSE06 against r²SCAN": {"on_each_member's_sign": {"agree": 2, "disagree": 0}, "on_each_pair's_order": {"agree": 1, "disagree": 0}, "mean_difference": 0.015, "mean_absolute_difference_as_percent_of_the_mean_size": 0.0, "mean_absolute_difference_in_changes_between_members_as_percent_of_their_mean_size": 6.2}, "PBEsol against r²SCAN": {"on_each_member's_sign": {"agree": 2, "disagree": 0}, "on_each_pair's_order": {"agree": 1, "disagree": 0}, "mean_difference": -0.095, "mean_absolute_difference_as_percent_of_the_mean_size": 0.0, "mean_absolute_difference_in_changes_between_members_as_percent_of_their_mean_size": 18.8}}}, {"quantity": "shift from free InMe3's In bonded to 3 C, in eV", "methods_and_checks": ["Plane-wave PAW DFT in VASP 6.6.1, as the difference of total energies with and without a core hole, corrected on a surface for the hole's periodic images. Each functional takes the same structure, which r²SCAN+rVV10 in our DFT code relaxed, mostly from a learned potential's proposal. Each element's binding energies are tied to one measured line, so the functionals' agreement on their size shows little, and it's their changes between members that test them. The runs have a frozen core, and on our test molecules r²SCAN's 2p shifts of Al, Si, P and S were on average 6 to 7% larger than all-electron PySCF's, by up to 0.6 eV, and some metals' were off by as large a share or more. A small shift whose initial- and final-state parts nearly cancel can be off by a larger one. A member with unlike atoms of an element gives the sort that its note names. Unless the quantity names an element, that atom can be of another element from one member to the next, as the one that binds comes first. Outside metals each face has its own zero, its vacuum level, so a change of binding energy between faces includes that of their potentials, and spectra wouldn't show it as it stands. Members can differ in their site and coverage, and their own records have the known errors."], "members": [{"member": "bare α-Al₂O₃(0001)", "note": "3d5/2 of In in CH3In, bonded to C, and to 3 O of the surface; counted from free InMe3's In bonded to 3 C; its sort is unchecked against measurements", "r²SCAN": -0.2, "HSE06": -0.18, "PBEsol": -0.33}, {"member": "bare amorphous Al₂O₃", "note": "3d5/2 of In in C2H6In, bonded to 2 C, and to 2 O of the surface; counted from free InMe3's In bonded to 3 C; its sort is unchecked against measurements", "r²SCAN": -0.04, "HSE06": -0.03, "PBEsol": -0.14}], "agreement": {"margin": 0.1, "all methods": {"on_each_member's_sign": {"agree": 1, "disagree": 0, "too_close_to_tell": 1}, "on_each_pair's_order": {"agree": 1, "disagree": 0}}, "HSE06 against r²SCAN": {"on_each_member's_sign": {"agree": 1, "disagree": 0, "too_close_to_tell": 1}, "on_each_pair's_order": {"agree": 1, "disagree": 0}, "mean_difference": 0.015, "mean_absolute_difference_as_percent_of_the_mean_size": 12.5, "mean_absolute_difference_in_changes_between_members_as_percent_of_their_mean_size": 6.3}, "PBEsol against r²SCAN": {"on_each_member's_sign": {"agree": 1, "disagree": 0, "too_close_to_tell": 1}, "on_each_pair's_order": {"agree": 1, "disagree": 0}, "mean_difference": -0.115, "mean_absolute_difference_as_percent_of_the_mean_size": 95.8, "mean_absolute_difference_in_changes_between_members_as_percent_of_their_mean_size": 18.8}}}, {"quantity": "C 1s binding energy from the clean face's vacuum level, in eV", "methods_and_checks": ["Plane-wave PAW DFT in VASP 6.6.1, as the difference of total energies with and without a core hole, corrected on a surface for the hole's periodic images. Each functional takes the same structure, which r²SCAN+rVV10 in our DFT code relaxed, mostly from a learned potential's proposal. Each element's binding energies are tied to one measured line, so the functionals' agreement on their size shows little, and it's their changes between members that test them. The runs have a frozen core, and on our test molecules r²SCAN's 2p shifts of Al, Si, P and S were on average 6 to 7% larger than all-electron PySCF's, by up to 0.6 eV, and some metals' were off by as large a share or more. A small shift whose initial- and final-state parts nearly cancel can be off by a larger one. A member with unlike atoms of an element gives the sort that its note names. Unless the quantity names an element, that atom can be of another element from one member to the next, as the one that binds comes first. Outside metals each face has its own zero, its vacuum level, so a change of binding energy between faces includes that of their potentials, and spectra wouldn't show it as it stands. Members can differ in their site and coverage, and their own records have the known errors."], "members": [{"member": "bare α-Al₂O₃(0001)", "note": "1s of C in CH3, bonded to 3 H, and to Al of the surface; its sort is unchecked against measurements", "r²SCAN": 288.28, "HSE06": 288.31, "PBEsol": 288.4}, {"member": "bare amorphous Al₂O₃", "note": "1s of C in CH3, bonded to 3 H, and to Al of the surface; its sort is unchecked against measurements", "r²SCAN": 289.02, "HSE06": 289.08, "PBEsol": 289.07}], "agreement": {"margin": 0.1, "all methods": {"on_each_member's_sign": {"agree": 2, "disagree": 0}, "on_each_pair's_order": {"agree": 1, "disagree": 0}}, "HSE06 against r²SCAN": {"on_each_member's_sign": {"agree": 2, "disagree": 0}, "on_each_pair's_order": {"agree": 1, "disagree": 0}, "mean_difference": 0.045, "mean_absolute_difference_as_percent_of_the_mean_size": 0.0, "mean_absolute_difference_in_changes_between_members_as_percent_of_their_mean_size": 4.1}, "PBEsol against r²SCAN": {"on_each_member's_sign": {"agree": 2, "disagree": 0}, "on_each_pair's_order": {"agree": 1, "disagree": 0}, "mean_difference": 0.085, "mean_absolute_difference_as_percent_of_the_mean_size": 0.0, "mean_absolute_difference_in_changes_between_members_as_percent_of_their_mean_size": 9.5}}}, {"quantity": "shift from free InMe3's C bonded to 3 H and In, in eV", "methods_and_checks": ["Plane-wave PAW DFT in VASP 6.6.1, as the difference of total energies with and without a core hole, corrected on a surface for the hole's periodic images. Each functional takes the same structure, which r²SCAN+rVV10 in our DFT code relaxed, mostly from a learned potential's proposal. Each element's binding energies are tied to one measured line, so the functionals' agreement on their size shows little, and it's their changes between members that test them. The runs have a frozen core, and on our test molecules r²SCAN's 2p shifts of Al, Si, P and S were on average 6 to 7% larger than all-electron PySCF's, by up to 0.6 eV, and some metals' were off by as large a share or more. A small shift whose initial- and final-state parts nearly cancel can be off by a larger one. A member with unlike atoms of an element gives the sort that its note names. Unless the quantity names an element, that atom can be of another element from one member to the next, as the one that binds comes first. Outside metals each face has its own zero, its vacuum level, so a change of binding energy between faces includes that of their potentials, and spectra wouldn't show it as it stands. Members can differ in their site and coverage, and their own records have the known errors."], "members": [{"member": "bare α-Al₂O₃(0001)", "note": "1s of C in CH3, bonded to 3 H, and to Al of the surface; counted from free InMe3's C bonded to 3 H and In; its sort is unchecked against measurements", "r²SCAN": -1.07, "HSE06": -1.07, "PBEsol": -1.07}, {"member": "bare amorphous Al₂O₃", "note": "1s of C in CH3, bonded to 3 H, and to Al of the surface; counted from free InMe3's C bonded to 3 H and In; its sort is unchecked against measurements", "r²SCAN": -0.33, "HSE06": -0.31, "PBEsol": -0.4}], "agreement": {"margin": 0.1, "all methods": {"on_each_member's_sign": {"agree": 2, "disagree": 0}, "on_each_pair's_order": {"agree": 1, "disagree": 0}}, "HSE06 against r²SCAN": {"on_each_member's_sign": {"agree": 2, "disagree": 0}, "on_each_pair's_order": {"agree": 1, "disagree": 0}, "mean_difference": 0.01, "mean_absolute_difference_as_percent_of_the_mean_size": 1.4, "mean_absolute_difference_in_changes_between_members_as_percent_of_their_mean_size": 2.7}, "PBEsol against r²SCAN": {"on_each_member's_sign": {"agree": 2, "disagree": 0}, "on_each_pair's_order": {"agree": 1, "disagree": 0}, "mean_difference": -0.035, "mean_absolute_difference_as_percent_of_the_mean_size": 5.0, "mean_absolute_difference_in_changes_between_members_as_percent_of_their_mean_size": 9.5}}}, {"quantity": "shift from the substrate's own line, of a surface atom that the species has changed, in eV", "methods_and_checks": ["Plane-wave PAW DFT in VASP 6.6.1, as the difference of total energies with and without a core hole, corrected on a surface for the hole's periodic images. Each functional takes the same structure, which r²SCAN+rVV10 in our DFT code relaxed, mostly from a learned potential's proposal. Each element's binding energies are tied to one measured line, so the functionals' agreement on their size shows little, and it's their changes between members that test them. The runs have a frozen core, and on our test molecules r²SCAN's 2p shifts of Al, Si, P and S were on average 6 to 7% larger than all-electron PySCF's, by up to 0.6 eV, and some metals' were off by as large a share or more. A small shift whose initial- and final-state parts nearly cancel can be off by a larger one. A member with unlike atoms of an element gives the sort that its note names. Unless the quantity names an element, that atom can be of another element from one member to the next, as the one that binds comes first. Outside metals each face has its own zero, its vacuum level, so a change of binding energy between faces includes that of their potentials, and spectra wouldn't show it as it stands. Members can differ in their site and coverage, and their own records have the known errors."], "members": [{"member": "bare α-Al₂O₃(0001)", "note": "1s of surface O bonded to 3 Al, and to In of the species; its sort is unchecked against measurements", "r²SCAN": 0.5, "HSE06": 0.54, "PBEsol": 0.49}, {"member": "bare amorphous Al₂O₃", "note": "1s of surface O bonded to 2 Al, and to In of the species; the mean of 1 at -0.88 and 1 at -0.41 in r²SCAN; its sort is unchecked against measurements", "r²SCAN": -0.64, "HSE06": -0.63, "PBEsol": -0.59}], "agreement": {"margin": 0.1, "all methods": {"on_each_member's_sign": {"agree": 2, "disagree": 0}, "on_each_pair's_order": {"agree": 1, "disagree": 0}}, "HSE06 against r²SCAN": {"on_each_member's_sign": {"agree": 2, "disagree": 0}, "on_each_pair's_order": {"agree": 1, "disagree": 0}, "mean_difference": 0.025, "mean_absolute_difference_as_percent_of_the_mean_size": 4.4, "mean_absolute_difference_in_changes_between_members_as_percent_of_their_mean_size": 2.6}, "PBEsol against r²SCAN": {"on_each_member's_sign": {"agree": 2, "disagree": 0}, "on_each_pair's_order": {"agree": 1, "disagree": 0}, "mean_difference": 0.02, "mean_absolute_difference_as_percent_of_the_mean_size": 5.3, "mean_absolute_difference_in_changes_between_members_as_percent_of_their_mean_size": 5.3}}}]}